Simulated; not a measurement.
{"formula": "MgZrCoNi", "space_group": "F-43m", "property": "Bader charges", "method": {"name": "r²SCAN, with Bader's analysis of the density", "program": "our DFT code", "known_error": "In our tests on over 100 crystals, our DFT code's and VASP's mean charges of an element differed by 0.01 e in the median, and by about 0.3 e at most, in perchlorates, where our DFT code's match a calculation with all the electrons."}, "notes": ["A Bader charge is not an oxidation state: in a salt it's usually smaller, and in an alloy it also counts how the atoms share the space.", "Our own script averages the atoms' charges, and gives any maximum of the density on a bond between two like atoms of a non-metal or metalloid to those atoms.", "Electrons between the atoms, as in an electride, count as an atom's unless the density has a maximum there.", "The remaining notes are on the crystal's structure and ground state.", "r²SCAN puts the magnetic metals Cr, Fe and Co too low in energy beside many of their compounds, so one that has been made can seem unstable, most of all where that element is among its competing phases.", "r²SCAN can give a metal moments that are too large, or that the real one lacks, and can choose the wrong order."], "values": {"mean_charges_e": {"Mg": 1.56, "Zr": 1.35, "Co": -1.33, "Ni": -1.58}, "mean_basin_volumes_Å3": {"Mg": 5.4, "Zr": 14.5, "Co": 20.0, "Ni": 20.5}}, "structure": {"cell": {"a": 6.227}, "sites": [["Mg", "4a", 0, 0, 0], ["Zr", "4b", 0.5, 0.5, 0.5], ["Co", "4c", 0.25, 0.25, 0.25], ["Ni", "4d", 0.75, 0.75, 0.75]], "relaxed_in": "r²SCAN", "starting_structure": "a calculated one from the Alexandria database"}, "ground_state": {"method": "r²SCAN", "program": "our DFT code", "energy_above_hull_meV_per_atom": 36, "magnetic_order": "antiferromagnetic"}, "run_times": {"this_property": ["Our DFT code, r²SCAN single point with Bader charges (8 atoms, 720 k-points, spin-polarised): 94 s on 4 vCPUs (AMD EPYC)."]}}